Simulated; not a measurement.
{"formula": "TiNi15Si4", "space_group": "P4/mmm", "property": "relaxed structure and formation energy", "method": {"name": "r²SCAN", "program": "dft", "known_error": "On alloys and other crystals with few anions or none in our tests, it missed measured formation enthalpies by 0.05 eV per atom and volumes by 1.5% on average. Its competing phases and elements may have used any of our builds. Put on one zero, their energies agreed within 0.13 meV per atom in nine of ten, but about one magnetic run in fifty ended in another state."}, "notes": ["A learned potential took the relaxation's first steps, and DFT finished it. No distortion of lower symmetry was looked for, except any that an order of spins or orbitals brings, so the crystal may be unstable against one.", "The hull is built from a list of measured and predicted phases of these elements, in the same method. Most of those were relaxed by a learned potential and then loosely by DFT, which in a few left the potential's cell as it was.", "In our tests the cohesive energies of 22 transition metals missed by 0.4 eV per atom on average, and a compound carries its elements' errors in proportion.", "The states at the Fermi level are averaged over about 0.1 eV.", "A label such as Ni1 counts that element's sites, in the structure's order.", "The formation energy is relative to ω-Ti (lower in r²SCAN than its usual form), ferromagnetic fcc Ni and diamond Si.", "Our list of phases has no other structure of this formula, so none was compared."], "values": {"formation_energy_eV_per_atom": -0.438, "energy_above_hull_meV_per_atom": 5, "cohesive_energy_eV_per_atom": 5.1, "band_gap_eV": 0.0, "states_at_fermi_level_per_eV_per_atom": 0.48, "unenhanced_sommerfeld_coefficient_mJ_per_K2_per_mol_of_atoms": 1.13, "density_g_per_cm3": 8.16, "volume_Å3_per_atom": 10.59, "magnetic_order": "none", "dimensions_of_bonding": 3, "is_polar": false, "nearest_neighbours_Å": {"Ni–Ni": 2.44, "Ni–Si": 2.44, "Ti–Ni": 2.47}, "neighbours": {"Ti": "12 Ni (4 at 2.47 and 8 at 2.53 Å) [cuboctahedron]", "Ni1": "4 Ti at 2.47 Å and 8 Ni at 2.53 Å [cuboctahedron]", "Ni2, Ni3, Ni4 and Ni6": "4 Si at 2.45 to 2.47 Å and 8 Ni at 2.44 to 2.47 Å [cuboctahedron]", "Ni5": "2 Si at 2.44 Å, 8 Ni (2 at 2.45, 4 at 2.47 and 2 at 2.53 Å) and 2 Ti at 2.53 Å [cuboctahedron]", "Si1 and Si2": "12 Ni at 2.44 to 2.47 Å [cuboctahedron]"}, "shortest_distances_of_other_pairs_Å": {"Si–Si": 3.43, "Ti–Ti": 3.49, "Ti–Si": 3.53}, "lowest_mixture_of_other_formulas": [{"formula": "Ni3Si", "space_group": "Pm-3m", "share_of_atoms": 0.8, "formation_energy_eV_per_atom": -0.437, "structure_is_from": "the Materials Project"}, {"formula": "TiNi3", "space_group": "P6_3/mmc", "share_of_atoms": 0.2, "formation_energy_eV_per_atom": -0.465, "structure_is_from": "the Materials Project"}], "energy_above_that_mixture_meV_per_atom": 5}, "structure": {"cell": {"a": 3.492, "c": 17.375}, "sites": [["Ti", "1a", 0, 0, 0], ["Ni", "1c", 0.5, 0.5, 0], ["Ni", "2e", 0, 0.5, 0.5], ["Ni", "2h", 0.5, 0.5, 0.2038], ["Ni", "2h", 0.5, 0.5, 0.401], ["Ni", "4i", 0, 0.5, 0.105], ["Ni", "4i", 0, 0.5, 0.3021], ["Si", "2g", 0, 0, 0.2033], ["Si", "2g", 0, 0, 0.4013]], "relaxed_in": "r²SCAN", "before_relaxation": {"source": "a guess, made by putting other elements into another crystal's structure, and relaxing or resizing it with learned potentials", "space_group": "P4/mmm", "cell": {"a": 3.49, "c": 17.377}, "sites": [["Ti", "1a", 0, 0, 0], ["Ni", "1c", 0.5, 0.5, 0], ["Ni", "2e", 0, 0.5, 0.5], ["Ni", "2h", 0.5, 0.5, 0.2041], ["Ni", "2h", 0.5, 0.5, 0.4012], ["Ni", "4i", 0, 0.5, 0.1053], ["Ni", "4i", 0, 0.5, 0.3025], ["Si", "2g", 0, 0, 0.2039], ["Si", "2g", 0, 0, 0.4015]]}}, "notes_on_the_results": {"notes": ["The relaxed crystal is itself among the listed phases, one built by analogy with a form of TiNi₁₅Ge₄.", "No lower state came from starting with parallel or opposed spins. The relaxation ended with a net 0.14 μB in its cell of 20 atoms, which counts as only a trace, so the final run had no spin."]}, "run_times": {"relaxation_and_ground_state": ["The learned potential PET-OMat, first guess at the structure, which DFT may not use (20 atoms): 11 s on 4 vCPUs (AMD EPYC).", "r²SCAN single point, 11 runs (20 atoms): from 26 s (144 k-points, light settings) to 69 s (144 k-points, spin-polarised, light settings) on 4 vCPUs (Intel Xeon), summing to 8.4 min.", "r²SCAN single point, 2 runs (20 atoms): 30 s (1,024 k-points) and 56 s (144 k-points, spin-polarised, light settings) on 16 vCPUs (Intel Xeon).", "r²SCAN relaxation, 2 runs (20 atoms, 256 k-points, spin-polarised, 5 steps): 64 to 65 s each on 16 vCPUs (Intel Xeon).", "r²SCAN single point with band energies (20 atoms, 256 k-points, bands at 130 k-points): 19 s on 16 vCPUs (Intel Xeon).", "Together these used 97 vCPU-minutes."]}}